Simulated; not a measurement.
{"formula": "InGaP2", "space_group": "P-4m2", "property": "a calculation that gave no result", "of": {"calculation": "a search for hops in a learned potential", "settings": {"ion": "P", "by": "interstitial"}}, "method": {"name": "a search for hops in a learned potential, for the crystal as relaxed in r²SCAN", "program": "UPET 0.3.1, and the DFT code"}, "notes": ["The remaining notes are on the crystal's structure and ground state.", "The gap in r²SCAN is typically 20 to 30% too narrow, by our tests."], "caution": "The crystal's structure or ground state is in some doubt; see the notes after the results.", "structure": {"cell": {"a": 4.002, "c": 5.718}, "sites": [["In", "1a", 0, 0, 0], ["Ga", "1c", 0.5, 0.5, 0.5], ["P", "2g", 0, 0.5, 0.2714]], "relaxed_in": "r²SCAN", "starting_structure": "an ordered model of a disordered alloy, made by putting other elements into a structure from the Materials Project or the Crystallography Open Database and relaxing it with the learned potential PET-OMat"}, "ground_state": {"method": "r²SCAN", "program": "dft", "energy_above_hull_meV_per_atom": 29, "magnetic_order": "none"}, "notes_on_the_results": {"notes": ["No barrier is given for interstitial P, since the search in the learned potential failed to reach the saddle of a hop that may decide the barrier, and a second search, in PET-OMat, gave no sound path either. So DFT had no sound path to calculate. The search ran in the learned potential PET-MAD, in a supercell of 64 atoms that repeats every 11.4 Å, with the crystal's lattice held. The interstitial and its saddles were then relaxed again in a cell of 256 atoms (19.7 Å), whose energies are given. The potential has no notion of charge. The interstitial can rest in several forms. Form A is a pair of P atoms 2.15 Å apart that share one P site. Form B, which is 0.01 eV lower, is at (0.39, 0.21, 0.39), with 1 Ga at 2.22 Å, 2 In at 3.07 to 3.30 Å and 2 P at 2.22 Å. Form C, which is 0.26 eV higher, is at (0.20, 0.00, 0.21), with 1 In at 2.41 Å, 2 Ga at 3.02 Å and 2 P at 2.21 Å (1 atom of In has moved 1.1 Å). Form D, which is 0.51 eV higher, is a pair of P atoms 2.10 Å apart that share one P site. Energies are counted from the interstitial's lowest form. The interstitial's lowest hops are one from form B to form A, in which 2 atoms move together, by 1.68 and 1.16 Å, with its saddle at 0.50 eV; one from form A to form D, of 1.61 Å, at 0.58 eV; one from form B to form D, in which 2 atoms move together, by 1.11 and 1.01 Å, at 0.58 eV; one from form B to form D, in which 2 atoms move together, by 1.86 and 1.01 Å, at 0.69 eV; one from form D to form D, of 1.82 Å along a, at 0.70 eV. Of 40 candidate hops, 12 were followed to a saddle, and 5 of those proved to be several hops in a row. As the potential relaxes them, without DFT, the hops that it followed to a saddle cross the crystal in the ab plane at 0.69 eV, which is at best an upper limit. That figure doesn't count as a value. Halfway along, and roughly relaxed by the potential in the smaller cell, one hop whose saddle wasn't reached lies at 0.66 eV. The search broke down there, so that is no result. Its band had its highest image at 10.66 eV when given up, which is no result either. The search was then repeated with PET-OMat as the potential. As the potential relaxes them, without DFT, the hops that it followed to a saddle cross the crystal along a, or along a like direction in a separate row at 0.50 eV. That figure doesn't count as a value. Every barrier, place, length and energy here, but the perfect crystal's, comes from structures that the learned potential relaxed and DFT didn't. Fixed settings of the search for hops, unless a run says otherwise: BFGS relaxes the defect's forms to 0.015 eV/Å or for 150 steps, whichever comes first. A band starts with 5 to 9 images between its ends, and has springs of 1 eV/Å² and the improved tangent. FIRE moves it to 0.3 eV/Å or for 25 steps, and then, with its top image climbing and looser limits for the others, to 0.04 eV/Å or for 80 steps. A band that passes a resting place is split there. A top image that hasn't settled is then moved on its own, by BFGS. A hop is given up if its ends relax to other places, if over 0.12 eV/Å is left on its top image, or if an atom jumps over 2.2 Å between images. In a larger cell BFGS relaxes each form and saddle to 0.01 eV/Å or for 110 steps, with a saddle kept from moving along its band. Any band still running 120 minutes into the search is stopped, and so is any relaxation at 180 minutes. Within one search, any second potential only recalculates the energies, with no atom moved, and its figures aren't given here.", "The remaining notes are on the crystal's structure and ground state.", "Another structure of this formula, one from Alexandria in space group I-42d, lies 17 meV per atom below the crystal."]}, "run_times": {"this_calculation": ["The learned potential PET-MAD, relaxations and nudged elastic bands for an interstitial's hops (65 atoms, at least 12 paths, minima and saddles relaxed again with 257 atoms): 26 min on 16 vCPUs (Intel Xeon).", "The learned potential PET-OMat, relaxations and nudged elastic bands for an interstitial's hops (65 atoms, at least 14 paths, minima and saddles relaxed again with 257 atoms): 45 min on 16 vCPUs (AMD EPYC).", "Together these used 19 vCPU-hours."]}}